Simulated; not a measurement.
{"material": "amorphous Si₆₅Al₂₃Ba₁₂ oxynitride with 19% N", "family": "silicate glasses and oxynitrides", "design": {"base": "Si", "second": "Al", "second_percent": 23, "third": "Ba", "third_percent": 12, "fourth": null, "fourth_percent": 0, "nitrogen": 19}, "nominal_atomic_percent": {"Al": 8.81, "Ba": 4.59, "N": 11.73, "O": 49.99, "Si": 24.89}, "method": "One cell of this glass, which learned potentials quenched from the melt and DFT then relaxed. One cell's values scatter about the glass's. Springs kept the hot anions from pairing. So fast a quench leaves more disorder than a real glass has, and the composition may really crystallise or unmix. VASP then calculated the cells in r²SCAN+rVV10 at one k-point, without spin. A cell counts as relaxed if no force is over 0.15 eV/Å. A learned potential proposes how the ions follow a strain or a field, and directions in which it slides are pinned. That can leave one cell's modulus a fifth too high. The moduli are Voigt's averages, an upper bound. Neighbours are counted within 1.32 times the cation's usual distance to its three nearest anions, and their means are over the cations. The mean bond length averages each kind of bond's median. The formation energy is from the elements' crystals and molecules, whose runs had their own cutoff and k-meshes, with no correction. The electrons' responses are plain r²SCAN's. The spectrum is of independent electrons on a finer mesh, with the empty bands raised by HSE06's shift. Tauc's line is fitted where α is 30,000 to 200,000 per cm, and no gap is given where it ends well below the cells' lowest transitions. The index is at 633 nm, from ε∞ in a finite field, with that spectrum's dispersion.", "check_against_measurements": {"summary": "Against measurements on dense films and bulk glasses of oxides and oxynitrides, this method's mean error, and its root-mean-square error in a change, were: density 1% low and 5% (45 cases); Young's modulus 18% low and 21% (29 cases); index 1% high and 3% (34 cases); dielectric constant κ 3% low and 37% (76 cases); Tauc gap 13% low and 23% (31 cases, and 1 with no value). Over amorphous materials of all sorts, they were 1% high and 2% for 50 bond lengths, and 1% high and 13% for 53 coordination numbers. No formation energy or thermal conductivity was compared.", "properties": {"density": {"bar": "met", "least_change_taken_as_resolved": "12%"}, "Young's modulus": {"bar": "missed, with an error in a change of 21% (23% among films), against a bar of 11% and 64% for predicting no change", "least_change_taken_as_resolved": "26%"}, "refractive index": {"bar": "missed, with an error in a change of 4.1% among films, against a bar of 3.5% and 19% for predicting no change", "least_change_taken_as_resolved": "7%"}, "dielectric constant κ": {"bar": "missed, with an error in a change of 37% (45% among films), against a bar of 15% and 90% for predicting no change", "least_change_taken_as_resolved": "45%"}, "Tauc gap": {"bar": "missed, with an error in a change of 23%, against a bar of 9% and 39% for predicting no change", "least_change_taken_as_resolved": "26%"}, "mean bond length": {"bar": "missed, with an error in a change of 2.7% among films, against a bar of 2% and 22% for predicting no change", "least_change_taken_as_resolved": "4%"}, "mean coordination number": {"bar": "missed, with an error in a change of 13% (15% among films), against a bar of 10% and 69% for predicting no change", "least_change_taken_as_resolved": "17%"}}}, "atoms_in_the_cell": {"Al": 8, "Ba": 5, "N": 12, "O": 49, "Si": 25}, "density_g_per_cm3": 3.152, "youngs_modulus_gpa": 79.498, "mean_coordination": 4.579, "mean_bond_length_angstrom": 1.99, "formation_energy_ev_per_atom": -2.653, "static_dielectric_constant": 10.282, "refractive_index": 1.668, "tauc_gap_ev": 5.446, "bulk_modulus_gpa": 62.964, "shear_modulus_gpa": 30.824, "electronic_dielectric_constant": 2.734, "hse06_gap_between_levels_at_gamma_ev": 4.815, "failures": [], "structure_from_the_learned_potential": {"cubic_cell_side_angstrom": 11.064, "positions_angstrom": {"Al": [[6.582, 3.441, 7.174], [9.662, 2.09, 5.766], [7.347, 7.203, 0.29], [0.318, 3.911, 3.079], [7.617, 0.224, 4.744], [6.459, 2.194, 0.681], [10.632, 2.786, 0.616], [0.926, 9.035, 8.565]], "Ba": [[4.567, 4.28, 3.022], [1.709, 7.179, 4.671], [4.057, 6.605, 8.862], [1.956, 0.472, 3.252], [5.134, 10.179, 9.799]], "N": [[3.399, 9.397, 5.01], [0.397, 6.84, 7.608], [3.647, 0.338, 6.807], [11.027, 2.832, 4.674], [9.593, 10.261, 11.014], [2.075, 4.971, 9.056], [6.069, 7.421, 1.707], [1.168, 9.34, 1.14], [1.106, 2.312, 9.643], [5.736, 0.013, 4.69], [8.336, 10.874, 8.99], [10.532, 4.195, 8.43]], "O": [[10.599, 5.401, 2.556], [8.176, 8.784, 2.412], [0.709, 6.765, 0.64], [5.115, 1.265, 0.114], [6.547, 4.736, 5.856], [9.328, 5.533, 5.407], [3.723, 6.776, 3.038], [2.61, 2.546, 5.619], [3.315, 3.23, 10.823], [10.119, 7.961, 4.135], [6.658, 2.388, 2.396], [3.406, 7.775, 0.62], [4.345, 9.424, 2.529], [6.007, 8.543, 4.214], [8.972, 7.723, 6.575], [10.333, 10.323, 2.627], [8.006, 4.112, 3.667], [1.836, 4.46, 3.981], [8.983, 6.695, 0.789], [2.799, 0.606, 10.913], [1.321, 4.638, 6.495], [8.601, 9.904, 4.625], [10.297, 4.671, 11.026], [1.855, 8.156, 9.754], [8.4, 3.281, 6.222], [5.821, 4.38, 8.5], [7.75, 6.882, 4.101], [9.777, 2.006, 10.023], [0.879, 10.66, 9.311], [8.102, 4.17, 9.766], [4.053, 8.935, 7.761], [7.197, 2.118, 8.215], [10.049, 8.728, 8.747], [7.692, 1.12, 0.234], [7.607, 8.544, 10.184], [3.327, 2.705, 8.253], [3.561, 2.018, 2.114], [9.122, 6.375, 8.978], [6.239, 10.931, 7.376], [0.339, 0.785, 0.662], [6.39, 6.181, 10.275], [1.574, 9.398, 6.978], [9.277, 2.756, 1.749], [0.875, 3.097, 1.677], [8.538, 1.561, 4.035], [10.56, 1.736, 7.31], [8.387, 0.715, 6.304], [5.179, 2.217, 6.415], [6.05, 3.794, 0.162]], "Si": [[1.301, 0.73, 10.317], [4.36, 7.806, 1.991], [9.493, 4.899, 9.546], [10.887, 10.256, 1.047], [0.837, 5.238, 7.957], [1.736, 8.029, 0.307], [8.86, 0.653, 10.386], [10.408, 5.98, 1.075], [8.034, 4.521, 5.23], [3.142, 9.709, 6.663], [8.874, 9.413, 9.727], [6.544, 4.608, 9.937], [4.806, 9.636, 4.143], [3.672, 1.84, 0.541], [8.165, 2.682, 2.897], [10.761, 2.521, 8.667], [3.513, 2.019, 6.851], [9.37, 9.278, 3.404], [7.637, 0.669, 7.742], [1.354, 3.581, 5.287], [2.446, 3.42, 9.46], [9.899, 7.283, 7.861], [6.955, 7.894, 3.084], [5.25, 0.484, 6.229], [9.041, 7.086, 5.066]]}}, "structure_relaxed_by_dft": {"cubic_cell_side_angstrom": 11.044, "positions_angstrom": {"Al": [[6.551, 3.422, 7.17], [9.644, 2.081, 5.748], [7.333, 7.185, 0.283], [0.343, 3.904, 3.067], [7.601, 0.229, 4.731], [6.457, 2.173, 0.693], [10.625, 2.77, 0.605], [0.915, 9.02, 8.536]], "Ba": [[4.624, 4.302, 3.008], [1.688, 7.153, 4.635], [4.044, 6.622, 8.91], [1.923, 0.555, 3.23], [5.099, 10.136, 9.785]], "N": [[3.383, 9.392, 4.989], [0.398, 6.839, 7.577], [3.637, 0.33, 6.813], [11.01, 2.838, 4.661], [9.579, 10.224, 10.993], [2.067, 4.977, 9.042], [6.053, 7.409, 1.694], [1.186, 9.335, 1.156], [1.1, 2.316, 9.641], [5.721, 0.024, 4.675], [8.338, 10.85, 8.968], [10.51, 4.187, 8.398]], "O": [[10.592, 5.388, 2.553], [8.161, 8.766, 2.398], [0.705, 6.758, 0.634], [5.116, 1.262, 0.09], [6.517, 4.718, 5.842], [9.303, 5.527, 5.417], [3.706, 6.775, 3.03], [2.604, 2.528, 5.615], [3.319, 3.239, 10.805], [10.098, 7.943, 4.129], [6.659, 2.359, 2.407], [3.403, 7.762, 0.602], [4.342, 9.419, 2.505], [5.986, 8.531, 4.203], [8.932, 7.724, 6.569], [10.318, 10.307, 2.634], [7.997, 4.108, 3.662], [1.86, 4.442, 3.966], [8.964, 6.672, 0.775], [2.789, 0.619, 10.921], [1.349, 4.646, 6.473], [8.573, 9.881, 4.618], [10.291, 4.649, 11.001], [1.837, 8.145, 9.732], [8.379, 3.268, 6.215], [5.793, 4.358, 8.496], [7.727, 6.868, 4.093], [9.758, 2.0, 10.001], [0.889, 10.641, 9.294], [8.086, 4.156, 9.756], [4.006, 8.9, 7.743], [7.18, 2.109, 8.213], [10.038, 8.708, 8.731], [7.693, 1.1, 0.257], [7.58, 8.52, 10.153], [3.316, 2.701, 8.247], [3.605, 2.032, 2.119], [9.105, 6.361, 8.958], [6.222, 10.89, 7.367], [0.319, 0.786, 0.66], [6.373, 6.162, 10.261], [1.537, 9.403, 6.943], [9.275, 2.755, 1.744], [0.893, 3.074, 1.671], [8.549, 1.562, 4.039], [10.55, 1.725, 7.288], [8.363, 0.718, 6.292], [5.173, 2.208, 6.416], [6.048, 3.782, 0.192]], "Si": [[1.297, 0.732, 10.305], [4.352, 7.8, 1.979], [9.476, 4.884, 9.524], [10.867, 10.23, 1.052], [0.84, 5.238, 7.932], [1.733, 8.023, 0.305], [8.849, 0.642, 10.369], [10.39, 5.959, 1.067], [8.013, 4.511, 5.229], [3.112, 9.69, 6.637], [8.855, 9.386, 9.705], [6.525, 4.588, 9.928], [4.79, 9.634, 4.123], [3.682, 1.851, 0.542], [8.167, 2.676, 2.895], [10.744, 2.515, 8.647], [3.506, 2.008, 6.85], [9.349, 9.26, 3.399], [7.616, 0.659, 7.731], [1.361, 3.574, 5.277], [2.44, 3.43, 9.451], [9.876, 7.27, 7.838], [6.932, 7.88, 3.071], [5.233, 0.468, 6.219], [9.011, 7.079, 5.064]]}}, "run_times": ["melt and quench on the learned potential PET-MAD-S 1.6 (with VASP's single points, to correct its pressure), 6 runs (97 to 99 atoms): 2,788 to 4,351 s each on 4 vCPUs (Intel Xeon).", "r²SCAN+rVV10 relaxation in VASP, 6 runs (97 to 99 atoms): 190 to 1,032 s each on 16 vCPUs (AMD EPYC, Intel Xeon).", "r²SCAN response to a field in VASP, 4 runs (97 to 99 atoms): 904 to 1,945 s each on 16 vCPUs (AMD EPYC, Intel Xeon).", "r²SCAN+rVV10 force constants in VASP, 4 runs (97 to 99 atoms): 397 to 1,033 s each on 16 vCPUs (AMD EPYC, Intel Xeon).", "r²SCAN+rVV10 elastic constants in VASP, 6 runs (97 to 99 atoms): 717 to 1,233 s each on 16 vCPUs (AMD EPYC, Intel Xeon).", "HSE06 levels in VASP, 4 runs (97 to 99 atoms): 144 to 225 s each on 16 vCPUs (AMD EPYC, Intel Xeon).", "r²SCAN optical spectrum in VASP, 4 runs (97 to 99 atoms): 324 to 709 s each on 16 vCPUs (AMD EPYC, Intel Xeon)."]}